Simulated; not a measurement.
{"formula": "Sr6ZrO8", "space_group": "Fm-3m", "property": "effective masses", "method": {"name": "r²SCAN without spin–orbit coupling or phonons, as the bare bands' conductivity masses, averaged over each edge's carriers at 300 K", "program": "The DFT code and BoltzTraP2 26.3.1", "known_error": "In our tests against HSE06 with spin–orbit coupling, r²SCAN's mean masses were 8% off for the electrons of 12 semiconductors and 13% off for the holes of nine, which were mostly too light."}, "notes": ["The distance to the next band is the least at one k-point, among the states within 0.1 eV of the edge.", "The remaining notes are on the crystal's structure and ground state.", "The gap in r²SCAN is typically 20 to 30% too narrow, by our tests."], "structure": {"cell": {"a": 10.145}, "sites": [["Sr", "24d", 0, 0.25, 0.25], ["Zr", "4a", 0, 0, 0], ["O", "8c", 0.25, 0.25, 0.25], ["O", "24e", 0.211, 0, 0]], "relaxed_in": "r²SCAN", "starting_structure": "a calculated one from the Alexandria database"}, "values": {"electron_mass_mₑ": 0.63, "electron_density_of_states_mass_mₑ": 0.69, "effective_density_of_conduction_states_at_300_K_per_cm3": 1.4e+19, "conduction_bottom_at": "Γ", "distance_to_the_next_conduction_band_eV": 0.02, "hole_mass_mₑ": 2.2, "hole_density_of_states_mass_mₑ": 11, "effective_density_of_valence_states_at_300_K_per_cm3": 9.1e+20, "valence_top_at": "X", "distance_to_the_next_valence_band_eV": 0.0}, "ground_state": {"method": "r²SCAN", "program": "dft", "energy_above_hull_meV_per_atom": 19, "magnetic_order": "none"}, "notes_on_the_results": {"notes": ["Two bands meet at the valence top."]}, "run_times": {"this_property": ["r²SCAN single point with band energies (15 atoms, 4×4×4 k-mesh, bands at 16 k-points): 7 s on 4 vCPUs (AMD EPYC).", "r²SCAN single point with band energies, 4 runs (15 atoms, 4×4×4 k-mesh): from 6 s (bands at 84 k-points) to 28 s (bands at 320 k-points) on 16 vCPUs, summing to 60 s.", "BoltzTraP2, band interpolation and Boltzmann transport (15 atoms, 13 bands, 317 irreducible k-points): 10 s on 4 vCPUs (AMD EPYC).", "Together these used 17 vCPU-minutes."]}}